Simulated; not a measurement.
{"film": "IrSi", "face": "IrSi(011)", "precursor": "Ir(C2H4)2Cp", "co_reactants": ["SiH3CH3"], "abbreviations": {"CpH": "cyclopentadiene, C5H6", "Cp": "cyclopentadienyl, C5H5"}, "about": "A calculated cycle of thermal atomic layer deposition (ALD), in growth on one face of the film itself, so it says nothing of nucleation on another material. Its values are calculated, and use a measurement only where they say so. The precursor and the process may never have been tried, and volatility wasn't calculated. * marks an adsorbed species, (g) a gas and (s) a solid. Formulas show which atoms are joined, and no multiple bonds.", "caveat": "In rev-vdW-DF2's tests of this slab with Cl, CO and an adatom, a finer k-mesh than the energies' moved an energy of adsorption by up to 0.03 eV (1.6%), and more held layers by 0.07 eV (4.1%), where the percentages are of those energies' mean size.", "series": ["Thermal ALD on IrSi(011) with SiH3CH3, in which the metal's precursor changes", "Thermal ALD on IrSi(011) from Ir(C2H4)2Cp, in which the co-reactant changes", "Thermal ALD from Ir(C2H4)2Cp and SiH3CH3, in which the film or its face changes"], "conditions": "Ir(C2H4)2Cp at 10 Pa for 2 s, then SiH3CH3 at 100 Pa for 10 s, each followed by 5 s in vacuum.", "method": {"slab": "The slab was cut from the crystal at rev-vdW-DF2's lattice (a = 5.556, b = 3.295, c = 6.265 Å), and is 7.4 Å thick, with its lowest 50% of atoms held and Si outermost. In rev-vdW-DF2 it had the lowest surface energy, by only 1 to 3%, of 38 endings of 9 low-index faces that aren't polar, each in its smallest cell, at chemical potentials midway between those of the film's equilibria with its two neighbouring solids.", "dft": "Plane-wave PAW DFT in our DFT code. Each adsorbed fragment and each step was calculated alone on a slab about 11 to 14 Å wide. Learned potentials proposed poses and paths, and rev-vdW-DF2 gave the structures and the adsorbates' harmonic vibrations. r²SCAN+rVV10, optB88-vdW and RPBE are single points on those. optB88-vdW is close kin to rev-vdW-DF2, so their agreement shows little. RPBE has no dispersion, and can leave a molecule unbound on those structures, which acts as a false barrier to its landing, so its kinetics means little for bulky precursors.", "network": "The steps were listed by rule: the loss of each ligand, the scissions of small fragments, chosen transfers of H and of ligands, and the ways to volatile products. A step outside that list may be faster. A metal complex or silane that any of our cycles doses is taken only in the pose in which it lands, even where a step makes it on the face. Some have a form that is lower by 0.2 to about 2 eV, so such a step can be far too slow. A larger ligand breaks down only by the one or two routes that a rough search with the learned potential PET-MAD found easiest, and takes H in one order. That choice matters: for one Ru precursor, adding other cycles' carbon fragments cut the growth 7 to 600 times, and the precursor's own deposition thousands of times.", "rates": "Harmonic transition-state theory, on the adsorbates' own modes less a saddle's lowest, with those under 50 cm⁻¹ raised to that, and ideal gases with their full entropy. There's no tunnelling, and equivalent paths count once. Diffusion and a molecule's landing in its adsorbed state are assumed to have no barrier. An atom joins or leaves a solid, with no barrier, as a bare adatom. On a flat face a lone one usually lies well above the solid, so the last ligand may leave more easily at a real step or island. A metal atom can also do so with one of the face's O, as at a kink, and in a further run with one halogen. Either can give etching, which may or may not be real. Where DFT's layers of a compound film's own elements, or of Al or Zn, gather into islands, atoms also pass straight between those and the solids, which can speed etching as well as growth, though a step's values are a lone adatom's. Other atoms first have to leave theirs.", "simulation": "Our own mean-field rate equations, with 15 sites a nm² and nothing fitted to measurements, ran from the clean face for up to 100 cycles. Residues can go on building up for thousands, so even a growth that isn't marked as still changing may later fall, or stop. By-products never return, one with a metal, Si or B but no C or H leaves no faster than its vapour pressure in that functional allows (where it isn't also a reactant, and the calculated solids and 100 Pa of O2 can make it up; RPBE's is often many powers of ten above the others', and can give false etching), and the face keeps its structure. In a cycle, residues stay on top and block the face, and a solid that their chemical potentials favour is only noted. The precursor was also run by itself, on the steps that all its cycles on this face share, and once more with its metal's carbides, nitrides, oxides and phosphides free to grow and one atomic layer of the film within reach. Any carbon of its own can also become graphite, with no barrier, in a third such run, and in no other. In those three its own O, and its N except on a nitride, are crowded as its other fragments are. No other solid has a surface of its own, so the model can miss the growth of an oxide that ends a real window. The cycles ended sooner only where they repeated exactly, or were very slow to integrate. Any others are marked as still changing if their deposit varied by over 5% plus 0.005 atoms a nm² in the last 30, unless they swing. A swing's mean can depend on the time steps. The metal and each calculated compound of the film's two elements can grow, with no barrier to nucleation or to mixing, though a bare metal atom reaches a compound only through its pure solid, and one atomic layer of the earlier film can react in each cycle, or in the whole of a reactant's run by itself. Many windows rest on that depth. Si or B that nothing takes up stays adsorbed, so its dose limits itself by assumption. Bare foreign adatoms that are under 1e-20 a site name no solid, unless the face also holds islands of them, or bare carbon chains.", "crowding": "A fragment's binding weakens as in DFT's layers of it, or of one with the same two or more atoms other than H, and steeply beyond the densest, which a small cell can make too sharp for a large ligand. Any other, and NH3, is raised by the layer's spreading pressure times its van der Waals footprint, and if it's volatile by at most its binding. Any attraction in DFT's layers is left out, unless single atoms gather into islands. A gas with a calculated vapour pressure counts as volatile above 1e-4 Pa, a sharp switch that can itself start or stop the growth. Only this cycle's own layers lend their curves, so another cycle on this face may crowd the same fragment differently. A molecule that may lie on top of the layer takes almost no room, so one that evaporates slowly can pile up past a layer. A metal complex's saddle is raised as its reactants are, and any other by the mean of its two sides. There are no hydrogen bonds between unlike species, so NH3 and H2O are hindered too much. In 5678 of our rev-vdW-DF2 calculations of a fragment or a saddle in a layer of another, made after this rule was chosen, the mean rise was 0.52 eV, and 0.80 eV by this rule, whose mean error was 0.50 eV (77% of the rises' mean size). 40% of those layers were of O, CO, Cl or F, and 75% on pure metals. A full layer can jam, since a step's products need their whole size in it, which can give a false lack of growth. Growth can be very sensitive to those sizes: making one residue 7% smaller cut one cycle's a hundredfold, and giving fragments that differ only in H their own sizes, in place of one, moved some onsets by over 200 K, in several functionals alike. The model also assumes that H crowds only H, that bare metal atoms crowd only each other, that a co-reactant's own O, N, halogen, Si, B, Al or Zn species crowd only each other (but for O beside a halide or oxide precursor), and that all the rest crowd each other. In DFT's layers those groups do crowd each other. The assumption stands in for a real layer's defects and for reactions on top of it, so the groups' amounts can add up to more than a real face holds. One further run has a single group. Where a layer was calculated in two cells, and its lone fragment binds more strongly in the wider one than in the narrower, that gain is left out, as is any smaller repulsion."}, "checks_against_measurements": ["This model missed our pass mark against published processes (70% of each outcome right, and temperatures within 50 K, better than guessing their median and 75% in order). So did an earlier version, whose cases guided its changes. It ran at its own doses, on flat faces, and is fitted to no case, but wasn't built blind to any. Growth counted, self-limited or not, at any temperature that the paper tried, unless one foreign solid stayed favoured. The figures are rev-vdW-DF2's. Its new cases are too few for a pass. Of 6 processes that grew the metal, it grew it in 3, but all of those are just old cases with one more dose. In 6 that grew an oxide or a nitride, it grew no metal, but nothing else either. For 7 precursors, its temperatures of decomposition were a mean 219 K from the published ones (42% of the absolute temperature; +162 K with its sign), or 120 K (23%; +40 K) if their carbon can become graphite, against 85 K for guessing their median. Many of the published ones are only upper bounds, and one is disputed. On the old cases, which are no test of the changes, it grew the metal in 19 of the 24 that did (RPBE in 4, and rev-vdW-DF2 in 2 if every adsorbate crowds every other), and wrongly in 3 of the 11 that didn't. It was off by 78 K (16%; +58 K) in 18 lowest reported temperatures of growth, against 47 K for guessing, and by 267 K (50%; +255 K) in 8 of decomposition, or 126 K (24%; +37 K) with graphite, against 86 K. Temperatures outside 50 to 650 °C count as those ends, and without graphite 9 of the 15 precursors didn't decompose below 650 °C. Most of the processes that grew the metal burn the ligands of Ru, Rh or Ir, and none confirms the model's growth from a chloride, or of a silicide or an aluminide.", "Against the tabulated enthalpies of 26 whole reactions of 12 precursors (halides, carbonyls and RuO₄), for each molecule of precursor, the mean absolute error was 1.57 eV (47% of the mean size) in rev-vdW-DF2, 1.59 (47%) in r²SCAN+rVV10, 1.94 (57%) in optB88-vdW and 1.76 (52%) in RPBE. Every one was too far uphill in every method, so the methods' spread doesn't show this error. VASP repeated three of them in all but RPBE, and was a further 0.05 to 0.36 eV uphill (2% to 13% of the error). In rev-vdW-DF2, 93 differences between them of over 0.3 eV (5.1 on average) were 15% off, and 95% had the right sign. So rev-vdW-DF2 missed our pass mark (0.5 eV and 15%). For 3 that burn two precursors' ligands, the mean absolute error was 5.53 eV (8.9% of the mean size) in rev-vdW-DF2, 4.46 (7.1%) in r²SCAN+rVV10, 5.67 (9.1%) in optB88-vdW and 4.88 (7.8%) in RPBE. So rev-vdW-DF2 missed our pass mark (the same).", "Against 15 barriers of small molecules on Ru, Rh, Ir and NiAl, derived from measurements (three are those of functionals that match molecular beams, one of them RPBE), the mean absolute error was 0.41 eV (46% of the mean size) in rev-vdW-DF2, 0.50 (55%) in r²SCAN+rVV10, 0.35 (39%) in optB88-vdW and 0.16 (18%) in RPBE. On average rev-vdW-DF2 put the 7 from the gas 0.56 eV (77%) too low, the 5 splittings on the surface 0.29 eV (31%) too low and the 3 recombinations 0.28 eV (22%) too high. In rev-vdW-DF2, 29 differences between them of over 0.2 eV (0.87 on average) were 58% off, and 86% had the right sign. So rev-vdW-DF2 missed our pass mark (0.2 eV and 25%, with differences under 50% off and 85% right in sign). RPBE met it. Trends between faces are barely tested. No measured case had a halogen, a precursor or a large ligand, or was on Mo or a silicide.", "Against 9 binding energies of H, O and small molecules on Ru, Rh and Ir, derived from measurements, the mean absolute error was 0.33 eV (29% of the mean size) in rev-vdW-DF2, 0.49 (43%) in r²SCAN+rVV10, 0.33 (29%) in optB88-vdW and 0.29 (25%) in RPBE. In rev-vdW-DF2, all of them were too strong. RPBE's error is mostly that of NH₃ and two alkanes, which it binds too weakly or not at all. In rev-vdW-DF2, 7 differences between them of over 0.2 eV (0.61 on average) were 25% off, and 100% had the right sign. So rev-vdW-DF2 missed our pass mark (0.2 eV and 25%, with differences under 50% off and 85% right in sign). Trends between faces are barely tested. No measured case had a halogen, a precursor or a large ligand, or was on Mo or a compound."], "this_network": {"fragments": 54, "steps": {"with a saddle": 69, "with no saddle on their lowest proposed path": 4, "with an estimated top": 3}, "layers": 13}, "how_steps_are_given": "Each functional's list is the reaction energy and the barrier (electronic, in eV), and log10 of the rate constant per second at 200, 300 and 400 °C. All are for the bare face, and count from reactants that lie apart, so crowding changes them. A rate is the constant times each reactant's coverage, and a landing's is for one site at its dose's pressure. The bonds and the prefactor are rev-vdW-DF2's, and the prefactor goes with the electronic barrier at 300 °C. The lists of fastest steps rank only scissions, chosen transfers and desorption, and not additions or most other reverse steps, which may be faster.", "cycle": {"simulation": "rev-vdW-DF2's at 350 °C", "outcome": "self-limited growth, off the film's composition", "its last cycle's balance for each Ir atom, to two figures, without traces but with side reactions, which an endless supply of gas can make huge": "Ir(C2H4)2Cp(g) + 1.7 SiH3CH3(g) → 0.33 Ir3Si5(s) + 1.1 CpH(g) + 2.6 C2H4(g) + 3 H2(g)", "route": "One closed route along that cycle's net flows, for one unit of Ir3Si5. Others run beside it, so its net reaction needn't be the balance.", "net": {"reaction": "3 Ir(C2H4)2Cp(g) + 5 SiH3CH3(g) → Ir3Si5(s) + 3 CpH(g) + 17/2 C2H4(g) + 17/2 H2(g)", "electronic energy, and free energy at 200, 300 and 400 °C with each gas at 1 bar, in eV": {"rev-vdW-DF2": [-1.39, -9.54, -11.05, -12.56], "r²SCAN+rVV10": [-0.74, -8.89, -10.4, -11.91], "optB88-vdW": [-1.03, -9.18, -10.7, -12.21], "RPBE": [-1.39, -9.54, -11.05, -12.56]}, "agreement": "The functionals agree on the sign at 300 °C, where they differ by up to 0.65 eV, or 6% of its mean size.", "by_other_methods": {"about": "Enthalpy at 298 K, partly from measurement. The gases and the solid's free atoms are in each method, in Gaussians, with rev-vdW-DF2's vibrations. The atoms condense by their elements' measured enthalpies of sublimation (CRC Handbook, 2000), and a compound forms from its elements in rev-vdW-DF2. It has no spin–orbit coupling, whose lowering of a heavy atom would put deposition further downhill. No rate or simulation uses it. Against the tabulated enthalpies of 12 reductions of gaseous halides and oxides by H₂, the mean absolute error was 0.46 eV (20% of the mean size) in ωB97M-V, 0.55 (23%) in ωB97M(2) and 0.35 (15%) in CCSD(T). So ωB97M-V missed our pass mark (0.5 eV and 15%). On the 26 reactions by which the slabs' methods were checked, the mean absolute error was 0.72 eV (21% of the mean size) in ωB97M-V, 0.85 (25%) in ωB97M(2) and 0.32 (9.4%) in CCSD(T). On the 3 that burn ligands, the mean absolute error was 1.68 eV (2.7% of the mean size) in ωB97M-V, 1.68 (2.7%) in ωB97M(2) and 0.32 (2.1%) in CCSD(T) (on the 1 that gave a value). No scored case had Rh or Ir.", "enthalpy_at_25_°C_eV": {"CCSD(T)": -1.12, "ωB97M-V": -0.83, "ωB97M(2)": 1.44}}}, "doses": [{"dose": "Ir(C2H4)2Cp", "sum": "3 Ir(C2H4)2Cp(g) + 5 Si* → Ir3Si5(s) + 3/2 CpH(g) + 3/2 cyclo[CCHCHCHCH]* + 6 C2H4(g)", "steps": [{"step": "Ir(C2H4)2Cp(g) → Ir(C2H4)2(Cp)*", "times": "3", "rev-vdW-DF2": [-1.8, 0.0, 3.7, 3.6, 3.6], "r²SCAN+rVV10": [-2.23, 0.0, 3.7, 3.6, 3.6], "optB88-vdW": [-1.68, 0.0, 3.7, 3.6, 3.6], "RPBE": [0.26, 0.26, -6.5, -5.9, -5.4]}, {"step": "Ir(C2H4)2(Cp)* → Ir(C2H4)(Cp)* + C2H4*", "times": "3", "rev-vdW-DF2": [-0.96, 0.81, 7.4, 8.8, 9.9], "r²SCAN+rVV10": [-1.11, 0.9, 6.4, 8.0, 9.2], "optB88-vdW": [-0.98, 0.68, 8.8, 10.0, 10.9], "RPBE": [-1.2, 0.45, 11.3, 12.1, 12.6], "bonds_at_the_saddle": "Ir–C 3.20 Å", "log10_prefactor": 16.0}, {"step": "Ir(C2H4)(Cp)* → Ir(Cp)* + C2H4*", "times": "3", "rev-vdW-DF2": [-0.88, 0.6, 6.3, 7.4, 8.1], "r²SCAN+rVV10": [-1.15, 0.53, 7.1, 8.0, 8.7], "optB88-vdW": [-0.74, 0.71, 5.1, 6.4, 7.3], "RPBE": [-1.13, 0.67, 5.6, 6.8, 7.6], "bonds_at_the_saddle": "Ir–C 2.65 Å", "log10_prefactor": 12.7}, {"step": "Ir(Cp)* → Ir(cyclo[CCHCHCHCH])* + H*", "times": "3", "rev-vdW-DF2": [0.48, 1.57, -3.1, -0.4, 1.5], "r²SCAN+rVV10": [0.53, 1.74, -5.0, -2.0, 0.1], "optB88-vdW": [0.52, 1.59, -3.3, -0.6, 1.3], "RPBE": [0.98, 1.93, -7.0, -3.6, -1.3], "bonds_at_the_saddle": "C–H 1.49 Å", "log10_prefactor": 13.4}, {"step": "Ir(cyclo[CCHCHCHCH])* → Ir* + cyclo[CCHCHCHCH]*", "times": "3", "rev-vdW-DF2": [1.16, 1.57, -3.7, -0.8, 1.2], "r²SCAN+rVV10": [1.21, 1.79, -6.0, -2.7, -0.4], "optB88-vdW": [1.08, 1.45, -2.4, 0.3, 2.1], "RPBE": [1.18, 1.66, -4.6, -1.5, 0.6], "bonds_at_the_saddle": "Ir–C 2.97 Å", "log10_prefactor": 13.1}, {"step": "cyclo[CCHCHCHCH]* + H* → (Cp)*", "times": "3/2", "rev-vdW-DF2": [-0.3, 0.68, 6.0, 7.2, 8.0], "r²SCAN+rVV10": [-0.12, 1.02, 2.4, 4.3, 5.6], "optB88-vdW": [-0.42, 0.59, 7.0, 8.0, 8.8], "RPBE": [-0.39, 0.72, 5.5, 6.8, 7.8], "bonds_at_the_saddle": "C–H 1.54 Å", "log10_prefactor": 13.2}, {"step": "(Cp)* + H* → CpH*", "times": "3/2", "rev-vdW-DF2": [-0.41, 0.57, 7.0, 8.1, 8.8], "r²SCAN+rVV10": [-0.36, 0.68, 5.9, 7.1, 8.0], "optB88-vdW": [-0.42, 0.64, 6.4, 7.5, 8.3], "RPBE": [-0.34, 0.73, 5.4, 6.7, 7.6], "bonds_at_the_saddle": "C–H 1.60 Å", "log10_prefactor": 13.1}, {"step": "CpH* → CpH(g)", "times": "3/2", "rev-vdW-DF2": [1.88, 1.88, -0.7, 2.7, 5.0], "r²SCAN+rVV10": [2.28, 2.28, -4.9, -0.8, 2.0], "optB88-vdW": [1.73, 1.73, 0.9, 4.0, 6.1], "RPBE": [0.68, 0.68, 12.1, 13.1, 13.1], "log10_prefactor": 19.2}, {"step": "C2H4* → C2H4(g)", "times": "6", "rev-vdW-DF2": [1.16, 1.16, 5.3, 7.4, 8.8], "r²SCAN+rVV10": [1.43, 1.43, 2.4, 5.0, 6.7], "optB88-vdW": [1.08, 1.08, 6.2, 8.1, 9.4], "RPBE": [0.47, 0.47, 12.7, 13.1, 13.1], "log10_prefactor": 17.6}, {"step": "Ir* → Ir(s)", "times": "3", "reaction_energy_eV": {"rev-vdW-DF2": -1.2, "r²SCAN+rVV10": -1.33, "optB88-vdW": -1.1, "RPBE": -1.08}}, {"step": "3/5 Ir(s) + Si* → 1/5 Ir3Si5(s)", "times": "5", "reaction_energy_eV": {"rev-vdW-DF2": -0.43, "r²SCAN+rVV10": -0.56, "optB88-vdW": -0.44, "RPBE": -0.45}}]}, {"dose": "SiH3CH3", "sum": "3/2 cyclo[CCHCHCHCH]* + 5 SiH3CH3(g) → 3/2 CpH(g) + 5/2 C2H4(g) + 17/2 H2(g) + 5 Si*", "steps": [{"step": "SiH3CH3(g) → SiH3CH3*", "times": "5", "rev-vdW-DF2": [-0.39, 0.0, 5.1, 5.0, 5.0], "r²SCAN+rVV10": [-0.49, 0.0, 5.1, 5.0, 5.0], "optB88-vdW": [-0.41, 0.0, 5.1, 5.0, 5.0], "RPBE": [0.14, 0.14, 0.9, 1.4, 1.8]}, {"step": "SiH3CH3* → SiH2CH3* + H*", "times": "5", "rev-vdW-DF2": [-1.56, 0.04, 12.0, 12.0, 12.1], "r²SCAN+rVV10": [-1.88, 0.07, 11.7, 11.8, 11.9], "optB88-vdW": [-1.32, 0.04, 12.0, 12.1, 12.1], "RPBE": [-1.27, 0.1, 11.3, 11.5, 11.6], "bonds_at_the_saddle": "Si–H 1.52 Å", "log10_prefactor": 12.4}, {"step": "SiH2CH3* → SiHCH3* + H*", "times": "5", "note": "Its lowest proposed path had no saddle. Any further barrier is the height of a pose on that path over the lowest one.", "rev-vdW-DF2": [-0.27, 0.28, 10.3, 10.9, 11.3], "r²SCAN+rVV10": [-0.36, 0.3, 10.1, 10.7, 11.2], "optB88-vdW": [-0.23, 0.25, 10.7, 11.2, 11.6], "RPBE": [-0.21, 0.27, 10.5, 11.1, 11.5], "log10_prefactor": 13.4}, {"step": "SiHCH3* → SiCH3* + H*", "times": "5", "rev-vdW-DF2": [0.0, 0.45, 8.2, 8.9, 9.5], "r²SCAN+rVV10": [-0.06, 0.53, 7.3, 8.2, 8.9], "optB88-vdW": [0.1, 0.52, 7.4, 8.3, 9.0], "RPBE": [-0.11, 0.38, 8.9, 9.5, 10.0], "bonds_at_the_saddle": "Si–H 1.73 Å", "log10_prefactor": 12.9}, {"step": "SiCH3* → CH3* + Si*", "times": "5", "rev-vdW-DF2": [-0.09, 1.19, 0.1, 2.2, 3.8], "r²SCAN+rVV10": [-0.09, 1.31, -1.1, 1.2, 2.9], "optB88-vdW": [-0.09, 1.18, 0.2, 2.3, 3.8], "RPBE": [-0.01, 1.38, -1.9, 0.6, 2.3], "bonds_at_the_saddle": "C–Si 2.09 Å", "log10_prefactor": 12.7}, {"step": "CH3* → CH2* + H*", "times": "5", "rev-vdW-DF2": [0.6, 1.09, 1.6, 3.5, 4.8], "r²SCAN+rVV10": [0.44, 1.09, 1.6, 3.4, 4.7], "optB88-vdW": [0.77, 1.16, 0.9, 2.9, 4.2], "RPBE": [0.86, 1.27, -0.3, 1.9, 3.5], "bonds_at_the_saddle": "C–H 1.63 Å", "log10_prefactor": 13.0}, {"step": "CH2* → CH* + H*", "times": "5/2", "rev-vdW-DF2": [0.76, 1.2, 1.6, 3.6, 5.0], "r²SCAN+rVV10": [0.79, 1.27, 0.8, 3.0, 4.5], "optB88-vdW": [0.79, 1.28, 0.7, 2.9, 4.5], "RPBE": [0.85, 1.28, 0.8, 2.9, 4.5], "bonds_at_the_saddle": "C–H 1.63 Å", "log10_prefactor": 14.2}, {"step": "cyclo[CCHCHCHCH]* + H* → (Cp)*", "times": "3/2", "values": "as above"}, {"step": "(Cp)* + H* → CpH*", "times": "3/2", "values": "as above"}, {"step": "CpH* → CpH(g)", "times": "3/2", "values": "as above"}, {"step": "CH2* + CH* → CH2CH*", "times": "5/2", "rev-vdW-DF2": [-0.85, 0.66, 5.9, 7.1, 8.0], "r²SCAN+rVV10": [-0.84, 0.77, 4.8, 6.2, 7.2], "optB88-vdW": [-0.9, 0.6, 6.5, 7.6, 8.4], "RPBE": [-1.01, 0.62, 6.3, 7.5, 8.3], "bonds_at_the_saddle": "C–C 1.99 Å", "log10_prefactor": 13.0}, {"step": "CH2CH* + H* → C2H4*", "times": "5/2", "rev-vdW-DF2": [-0.15, 0.56, 7.1, 8.2, 8.9], "r²SCAN+rVV10": [0.01, 0.8, 4.6, 6.1, 7.1], "optB88-vdW": [-0.28, 0.49, 7.9, 8.8, 9.4], "RPBE": [-0.21, 0.56, 7.1, 8.2, 8.9], "bonds_at_the_saddle": "C–H 1.67 Å", "log10_prefactor": 13.1}, {"step": "C2H4* → C2H4(g)", "times": "5/2", "values": "as above"}, {"step": "2 H* → H2*", "times": "17/2", "rev-vdW-DF2": [0.66, 1.09, 2.3, 4.3, 5.7], "r²SCAN+rVV10": [0.99, 1.39, -0.9, 1.6, 3.5], "optB88-vdW": [0.51, 0.93, 3.9, 5.7, 6.9], "RPBE": [0.48, 1.01, 3.1, 5.0, 6.3], "bonds_at_the_saddle": "H–H 0.79 Å", "log10_prefactor": 13.9}, {"step": "H2* → H2(g)", "times": "17/2", "rev-vdW-DF2": [0.06, 0.06, 11.8, 11.7, 11.6], "r²SCAN+rVV10": [0.07, 0.07, 11.6, 11.6, 11.5], "optB88-vdW": [0.07, 0.07, 11.7, 11.6, 11.6], "RPBE": [-0.02, 0.0, 12.6, 12.4, 12.2], "log10_prefactor": 12.2}]}]}, "competing_reactions": {"fastest_steps_of_each_reactant_and_ligand": {"Ir(C2H4)2(Cp)*": [{"step": "Ir(C2H4)2(Cp)* → Ir(C2H4)(Cp)* + C2H4*", "values": "as above"}, {"step": "Ir(C2H4)2(Cp)* → Ir(C2H4)2* + (Cp)*", "note": "Its top is the highest of several saddles.", "rev-vdW-DF2": [-1.25, 0.85, 5.2, 6.8, 7.9], "r²SCAN+rVV10": [-1.41, 1.09, 2.6, 4.6, 6.0], "optB88-vdW": [-1.27, 0.62, 7.6, 8.8, 9.6], "RPBE": [-1.68, 0.49, 9.0, 9.9, 10.6], "bonds_at_the_saddle": "Ir–C 2.23 Å", "log10_prefactor": 14.2}, {"step": "Ir(C2H4)2(Cp)* → Ir(C2H4)2Cp(g)", "rev-vdW-DF2": [1.8, 1.8, 1.2, 4.5, 6.7], "r²SCAN+rVV10": [2.23, 2.23, -3.4, 0.6, 3.4], "optB88-vdW": [1.68, 1.68, 2.4, 5.5, 7.5], "RPBE": [-0.26, 0.0, 13.0, 13.1, 13.1], "log10_prefactor": 20.3}], "SiH3CH3*": [{"step": "SiH3CH3* → SiH3CH3(g)", "rev-vdW-DF2": [0.39, 0.39, 11.5, 12.1, 12.4], "r²SCAN+rVV10": [0.49, 0.49, 10.4, 11.2, 11.7], "optB88-vdW": [0.41, 0.41, 11.3, 11.9, 12.3], "RPBE": [-0.14, 0.0, 13.0, 13.1, 13.1], "log10_prefactor": 15.5}, {"step": "SiH3CH3* → SiH2CH3* + H*", "values": "as above"}, {"step": "SiH3CH3* → SiH3* + CH3*", "note": "In DFT further bonds parted beyond its top.", "rev-vdW-DF2": [-1.53, 1.51, -3.6, -0.8, 1.1], "r²SCAN+rVV10": [-1.81, 1.5, -3.5, -0.7, 1.2], "optB88-vdW": [-1.36, 1.61, -4.6, -1.7, 0.4], "RPBE": [-1.3, 1.75, -6.1, -2.9, -0.7], "bonds_at_the_saddle": "C–Si 2.38 Å", "log10_prefactor": 12.5}], "C2H4*": [{"step": "C2H4* → CH2CH* + H*", "rev-vdW-DF2": [0.15, 0.71, 6.5, 7.6, 8.4], "r²SCAN+rVV10": [-0.01, 0.79, 5.7, 7.0, 7.8], "optB88-vdW": [0.28, 0.77, 5.8, 7.1, 8.0], "RPBE": [0.21, 0.77, 5.8, 7.1, 7.9], "bonds_at_the_saddle": "C–H 1.67 Å", "log10_prefactor": 13.9}, {"step": "C2H4* → C2H4(g)", "values": "as above"}, {"step": "C2H4* → 2 CH2*", "rev-vdW-DF2": [0.24, 1.5, -2.7, 0.0, 2.0], "r²SCAN+rVV10": [0.03, 1.63, -4.1, -1.1, 1.0], "optB88-vdW": [0.39, 1.52, -2.9, -0.1, 1.8], "RPBE": [0.37, 1.54, -3.1, -0.3, 1.7], "bonds_at_the_saddle": "C–C 2.01 Å", "log10_prefactor": 13.2}], "(Cp)*": [{"step": "(Cp)* → cyclo[CCHCHCHCH]* + H*", "rev-vdW-DF2": [0.3, 0.99, 4.2, 5.8, 7.0], "r²SCAN+rVV10": [0.12, 1.14, 2.6, 4.5, 5.9], "optB88-vdW": [0.42, 1.01, 3.9, 5.6, 6.8], "RPBE": [0.39, 1.11, 2.9, 4.7, 6.1], "bonds_at_the_saddle": "C–H 1.54 Å", "log10_prefactor": 14.5}]}, "the_precursor_alone": {"about": "One dose and purge of the precursor on the clean face at 400 °C, in rev-vdW-DF2's simulation.", "gases_given_off_less_taken_up_per_nm2": {"C2H4(g)": 11, "Ir(C2H4)2Cp(g)": -5.4, "CpH(g)": 2.8, "C2H2(g)": 0.35, "H2(g)": 0.036}, "left_on_each_nm2": {"cyclo[CCHCHCHCH]*": 2.0, "CHCHCCH*": 0.26, "Ir(cyclo[CCHCHCHCH])*": 0.18, "CHCHCHCCH*": 0.083, "CHCHCH*": 0.081}, "one_of_its_routes": "1/2 IrSi(s) + Ir(C2H4)2Cp(g) → 1/2 Ir3Si(s) + 1/2 CpH(g) + 1/2 cyclo[CCHCHCHCH]* + 2 C2H4(g)", "steps": [{"step": "Ir(C2H4)2Cp(g) → Ir(C2H4)2(Cp)*", "values": "as above"}, {"step": "Ir(C2H4)2(Cp)* → Ir(C2H4)(Cp)* + C2H4*", "values": "as above"}, {"step": "Ir(C2H4)(Cp)* → Ir(Cp)* + C2H4*", "values": "as above"}, {"step": "Ir(Cp)* → Ir(cyclo[CCHCHCHCH])* + H*", "values": "as above"}, {"step": "Ir(cyclo[CCHCHCHCH])* → Ir* + cyclo[CCHCHCHCH]*", "values": "as above"}, {"step": "cyclo[CCHCHCHCH]* + H* → (Cp)*", "times": "1/2", "values": "as above"}, {"step": "(Cp)* + H* → CpH*", "times": "1/2", "values": "as above"}, {"step": "CpH* → CpH(g)", "times": "1/2", "values": "as above"}, {"step": "C2H4* → C2H4(g)", "times": "2", "values": "as above"}, {"step": "Ir* → Ir(s)", "values": "as above"}, {"step": "3/2 IrSi(s) → 1/2 Ir3Si(s) + Si*", "times": "1/3", "reaction_energy_eV": {"rev-vdW-DF2": 0.74, "r²SCAN+rVV10": 0.88, "optB88-vdW": 0.78, "RPBE": 0.75}}, {"step": "3 Ir(s) + Si* → Ir3Si(s)", "times": "1/3", "reaction_energy_eV": {"rev-vdW-DF2": -0.91, "r²SCAN+rVV10": -1.09, "optB88-vdW": -0.86, "RPBE": -0.95}}]}, "by_thermodynamics": {"about": "Each reactant's most favourable overall reaction by itself or with the film, whatever its rate, among the calculated solids and this network's gases, by rev-vdW-DF2's free energy at 300 °C.", "Ir(C2H4)2Cp": {"reaction": "1/2 IrSi(s) + Ir(C2H4)2Cp(g) → 1/2 Ir3Si(s) + 23/4 C(s) + 13/4 CH4(g)", "electronic energy, and free energy at 200, 300 and 400 °C with each gas at 1 bar, in eV": {"rev-vdW-DF2": [-5.18, -6.49, -6.73, -6.96], "r²SCAN+rVV10": [-5.34, -6.64, -6.89, -7.12], "optB88-vdW": [-5.24, -6.54, -6.79, -7.02], "RPBE": [-4.39, -5.69, -5.94, -6.17]}, "agreement": "The functionals agree on the sign at 300 °C, where they differ by up to 0.95 eV, or 14% of its mean size."}, "SiH3CH3": {"reaction": "SiH3CH3(g) → SiC(s) + 3 H2(g)", "electronic energy, and free energy at 200, 300 and 400 °C with each gas at 1 bar, in eV": {"rev-vdW-DF2": [-0.01, -1.2, -1.38, -1.57], "r²SCAN+rVV10": [0.08, -1.11, -1.29, -1.48], "optB88-vdW": [0.03, -1.17, -1.35, -1.53], "RPBE": [0.6, -0.59, -0.77, -0.96]}, "agreement": "The functionals agree on the sign at 300 °C, where they differ by up to 0.61 eV, or 51% of its mean size."}}, "decomposition_in_the_gas": {"method": "Single points in Gaussian bases in our DFT code, on PBE0-D3(BJ) structures, for the single steps that a search with the learned potential OrbMol-v2 found likeliest. Saddles have transition-state theory's rates, and bonds that break without one a ceiling, from rejoining at every collision. The rates are for 10 Pa of the vapour in 100 Pa of N2, and are forward ones alone, so less is lost where the products rejoin. Surfaces, chains and routes of several steps aren't counted, and can be far faster. Against 5 measured rates of silanes' and aluminium alkyls' eliminations at high pressure, the rates were off by a mean factor of 18.1 in ωB97M-V, 19.8 in PBE0-D3(BJ) and 86.0 in r²SCAN-D4. As free-energy barriers, in ωB97M-V, 8 differences between them of over 0.2 eV (0.68 on average) were 29% off, and 100% had the right sign. So ωB97M-V missed our pass mark (tenfold, with differences under 50% off and 85% right in sign). No transition metal's rate was checked, nor the slowing at low pressure. These rates aren't in the simulation.", "Ir(C2H4)2Cp": {"fastest_at_400_°C": "Ir(C2H4)2Cp → Ir(C2H4)Cp + C2H4", "log10 of a ceiling on the calculated channels' forward rate per second at 200, 300 and 400 °C": {"ωB97M-V": [-3.6, 0.2, 2.9], "PBE0-D3(BJ)": [-4.6, -0.6, 2.2], "r²SCAN-D4": [-4.5, -0.5, 2.4], "ωB97M(2)": [-5.3, -1.1, 1.8], "CCSD(T)": [-4.0, -0.1, 2.7]}}, "SiH3CH3": {"fastest_at_400_°C": "SiH3CH3 → SiHCH3 + H2", "doubts": ["This molecule is one of the check's. At 915 °C and high pressure, ωB97M-V's rate for single molecules is 1.8 times too slow."], "log10 of the calculated channels' forward rate per second at 200, 300 and 400 °C": {"ωB97M-V": [-14.1, -9.2, -5.7], "PBE0-D3(BJ)": [-12.9, -8.2, -4.9], "r²SCAN-D4": [-12.6, -7.9, -4.7], "ωB97M(2)": [-15.1, -10.0, -6.4], "CCSD(T)": [-14.6, -9.5, -6.0]}}}}, "simulated_growth": {"about": "Simulated every 25 °C. Growth is the metal's atoms a nm² in the last cycle, and counts from 0.15. It's unlimited, as in chemical vapour deposition, if it's over 30 or if a dose of the precursor by itself still deposits over a quarter as much after 200 to 1,900 s of it, on the shared steps, which lack any traps or routes that this cycle's add. That deposit may then still be changing, by tenfold or more. What one reactant deposits otherwise is named at about that share, and etching is a net loss of the metal. Such rates assume an endless supply of gas. Self-limited growth needn't be saturated, since the cycle may clear the residues that stop a reactant by itself. A window is where growth is self-limited, the metal's share of the deposit is within 9 at.% of the film's, the precursor doesn't go on depositing with its residues, and no foreign solid is named. One is named only if it's favoured at the end of every dose (in unlimited growth, of the precursor's), among the elements and the incomplete set of compounds, nearly all binary, that were calculated. The face also has to hold over one atom a nm² of each of its foreign elements, even if only in whole ligands, so a solid may be favoured within a window too. Of several, the one that gains most for each of its atoms is named, though another may be more stable. Wherever growth passed those tests as self-limited, up to five cycles were also run with the precursor's dose 100 times as long, and likewise with that of any co-reactant with Al or Zn. The precursor's part of a deposit is its metal, and that co-reactant's is all the rest. Unless that part was then under 4.5 atoms a nm², or under 7.5 times the usual growth, whole runs followed with the dose 10 and 100 times as long, and one that swings gives its mean. A rise from one length to the next is steep if each usual dose's length adds over 0.15 atoms a nm², and over a quarter of the usual growth. Growth doesn't count as self-limited where that part passes 45 atoms a nm² (80 for the precursor on a metal, with a co-reactant of Si or B, or with one of Al or Zn where the precursor alone deposits under 0.15) with or after a steep rise, even if it then levels off. Where the hundredfold dose gave under 45, but over 13.5 and over 22.5 times the usual growth, a dose 1,000 times as long was run too, which counts only if its own rise is steep. All those runs start from the clean face, which a longer dose can poison sooner, so a rise can be missed. The amounts are given up to 400 °C, and not for the further runs. All four functionals put every checked deposition from a halide, a carbonyl or RuO4 too far uphill, by about half of its enthalpy's mean size, so a lack of growth, or etching, may be false even where they agree.", "doubt": "Any metal from the precursor by itself grows at this compound face's rates, though it would soon cover the face, so such growth may be false. The precursor's carbon has no sink in the model's main runs, so any that stays shuts the face, and limits the growth by assumption. A lack of deposition by the precursor alone, or a window's upper end, is therefore no sign that it's stable. In the other limit, if its carbon can also become graphite with no barrier, which may be too easy, the precursor alone first goes on depositing at 400 °C in rev-vdW-DF2. Only bare C atoms and chains become graphite, so any other fragments can jam the face, and delay that by over 100 K.", "rev-vdW-DF2": {"outcomes": {"50 °C": "no growth of IrSi", "75 to 250 °C": "no growth of IrSi, with solid C favoured", "275 to 325 °C": "self-limited growth, off the film's composition, with solid C favoured", "350 to 500 °C": "self-limited growth, off the film's composition", "525 to 550 °C": "growth, off the film's composition; a dose converts or removes nearly all of the main solid within reach, so the amounts may depend on that assumed depth; the deposit rises steeply with a longer dose of Ir(C2H4)2Cp, to several layers", "575 to 625 °C": "unlimited growth, off the film's composition, with solid C favoured; a dose converts or removes nearly all of the main solid within reach, so the amounts may depend on that assumed depth", "650 °C": "unlimited growth, off the film's composition, with solid C favoured"}, "°C": [100, 150, 200, 250, 300, 350, 400], "Ir in a cycle": [0, 0, 0, 0.046, 1.2, 4.9, 5.3], "Si in a cycle": [0, 0.0066, 0, 0.077, 2.0, 8.2, 8.9], "Ir from the precursor alone, with no sink for its carbon": [0, 0, 0, 0.014, 0, 0.0071, 0.041], "Ir from the precursor alone, if its residues can form solids, and its carbon graphite, with no barrier": [0, 0, 0, 0.014, 0, 0.029, 0.44], "still_changing_in_the_last_cycle": "250 °C", "C left in broken ligands by its first dose": [0.061, 0.09, 0.14, 1.1, 5.0, 13, 13], "at_250_°C_where_the_cycles_give_no_growth": {"left_on_each_nm2": {"Si*": 15, "Ir(Cp)*": 2.0, "CHCHCH*": 0.56, "Ir(cyclo[CCHCHCHCH])*": 0.23}, "most_limiting_step": "Ir(cyclo[CCHCHCHCH])* → Ir* + cyclo[CCHCHCHCH]*, in the dose and purge of SiH3CH3. Its barrier on the bare face is 1.57 eV. Made ten times faster both ways, it raises the growth a few cycles later from 0.046 to 0.21, the most of 22 tried that pile up no residue. Over the last 20 of 200 more cycles the mean growth is 0.2 with that haste, and 0.047 without. It makes a bare adatom, which real growth may not need."}}, "r²SCAN+rVV10": {"°C": [100, 150, 200, 250, 300, 350, 400], "Ir in a cycle": [0, 0, 0, 0, 0, 0.088, 1.2], "Si in a cycle": [0, 0, 0.016, 0, 0, 0.15, 1.9], "Ir from the precursor alone, with no sink for its carbon": [0, 0, 0, 0, 0, 0.0094, 0.008], "Ir from the precursor alone, if its residues can form solids, and its carbon graphite, with no barrier": [0, 0, 0, 0, 0, 0.016, 0.039], "C left in broken ligands by its first dose": [2.5, 1.9, 0.53, 0.16, 0.3, 0.77, 4.2], "at_350_°C_where_the_cycles_give_no_growth": {"left_on_each_nm2": {"Si*": 15, "Ir(Cp)*": 2.0, "CHCHCH*": 0.74, "H*": 0.14}, "most_limiting_step": "Ir(cyclo[CCHCHCHCH])* → Ir* + cyclo[CCHCHCHCH]*, in the dose and purge of Ir(C2H4)2Cp. Its barrier on the bare face is 1.79 eV. Made ten times faster both ways, it raises the growth a few cycles later from 0.088 to 0.45, the most of 19 tried that pile up no residue. Over the last 20 of 200 more cycles the mean growth is 0.38 with that haste, and 0.088 without. It makes a bare adatom, which real growth may not need."}}, "optB88-vdW": {"outcomes": {"50 to 75 °C": "no growth of IrSi", "100 to 225 °C": "no growth of IrSi, with solid C favoured", "250 to 300 °C": "self-limited growth, off the film's composition, with solid C favoured", "325 to 475 °C": "self-limited growth, off the film's composition", "500 to 525 °C": "growth, off the film's composition; a dose converts or removes nearly all of the main solid within reach, so the amounts may depend on that assumed depth; the deposit rises steeply with a longer dose of Ir(C2H4)2Cp, to several layers", "550 to 650 °C": "unlimited growth, off the film's composition, with solid C favoured; a dose converts or removes nearly all of the main solid within reach, so the amounts may depend on that assumed depth"}, "°C": [100, 150, 200, 250, 300, 350, 400], "Ir in a cycle": [0, 0, 0.0085, 0.35, 3.5, 5.5, 6.5], "Si in a cycle": [0, 0.0065, 0.014, 0.59, 5.9, 9.2, 11], "Ir from the precursor alone, with no sink for its carbon": [0, 0, 0, 0.018, 0, 0.0062, 0.1], "Ir from the precursor alone, if its residues can form solids, and its carbon graphite, with no barrier": [0, 0, 0, 0.018, 0, 0.013, 0.56], "atoms a nm² in a cycle with longer doses of Ir(C2H4)2Cp": {"250 °C": {"times as long": [1, 10, 100], "Ir": [0.35, 0.8, 5.5], "Si": [0.59, 1.3, 7.7]}, "275 °C": {"times as long": [1, 10, 100], "Ir": [1.5, 3.9, 13], "Si": [2.5, 6.4, 22]}}, "C left in broken ligands by its first dose": [0.093, 0.16, 0.58, 2.1, 8.0, 14, 15], "at_225_°C_where_the_cycles_give_no_growth": {"left_on_each_nm2": {"SiCH3*": 4.8, "Si*": 4.1, "Ir(Cp)*": 2.3, "CH3*": 0.29}, "most_limiting_step": "Ir(cyclo[CCHCHCHCH])* → Ir* + cyclo[CCHCHCHCH]*, in the dose and purge of SiH3CH3. Its barrier on the bare face is 1.45 eV. Made ten times faster both ways, it raises the growth a few cycles later from 0.064 to 0.13, the most of 19 tried that pile up no residue. Over the last 20 of 200 more cycles the mean growth is 0.13 with that haste, and 0.065 without. It makes a bare adatom, which real growth may not need."}}, "RPBE": {"outcomes": {"50 to 100 °C": "no growth of IrSi", "125 to 300 °C": "no growth of IrSi, with solid C favoured", "325 to 650 °C": "no growth of IrSi"}, "°C": [100, 150, 200, 250, 300, 350, 400], "Ir in a cycle": [0, 0, 0, 0, 0, 0, 0], "Si in a cycle": [0.01, 0, 0, 0, 0, 0, 0], "Ir from the precursor alone, with no sink for its carbon": [0, 0, 0, 0, 0, 0, 0], "Ir from the precursor alone, if its residues can form solids, and its carbon graphite, with no barrier": [0, 0, 0, 0, 0, 0, 0], "still_changing_in_the_last_cycle": "100 °C", "C left in broken ligands by its first dose": [0, 0, 0, 0, 0, 0, 0], "at_400_°C_where_the_cycles_give_no_growth": {"left_on_each_nm2": {"Si*": 15}, "most_limiting_step": "Ir(C2H4)2(Cp)* → Ir(C2H4)(Cp)* + C2H4*, in the dose and purge of Ir(C2H4)2Cp. Its barrier on the bare face is 0.45 eV. Made ten times faster both ways, it raises the growth a few cycles later from 2.7e-05 to 8.8e-05, the most of 31 tried that pile up no residue. Over the last 20 of 200 more cycles the mean growth is 8.8e-05 with that haste, and 2.7e-05 without."}}, "rev-vdW-DF2, if every adsorbate crowds every other": {"50 to 125 °C": "no growth of IrSi", "150 to 350 °C": "no growth of IrSi, with solid C favoured", "375 to 650 °C": "no growth of IrSi"}}, "one_simulated_cycle": {"about": "Cycle 5 of rev-vdW-DF2's simulation at 350 °C, on each nm². Only the largest amounts are given.", "doses": [{"dose": "Ir(C2H4)2Cp", "gases_given_off_less_taken_up": {"C2H4(g)": 9.7, "Ir(C2H4)2Cp(g)": -4.9, "CpH(g)": 2.5, "C2H2(g)": 0.08, "H2(g)": 0.072}, "left_after_its_purge": {"Si*": 7.7, "cyclo[CCHCHCHCH]*": 2.2, "CHCHCH*": 0.19, "CHCHCCH*": 0.16, "CHCHCHCCH*": 0.077}, "change_in_solids": {"Ir3Si5(s)": 1.1, "Ir3Si4(s)": 0.24, "Ir4Si5(s)": 0.17, "IrSi(s)": 0.04}}, {"dose": "SiH3CH3", "gases_given_off_less_taken_up": {"H2(g)": 14, "SiH3CH3(g)": -8.2, "C2H4(g)": 3.3, "CpH(g)": 2.7, "CH4(g)": 0.059, "CH3CHCH2(g)": 0.017}, "left_after_its_purge": {"Si*": 15, "CHCHCH*": 0.097}, "change_in_solids": {"Ir3Si5(s)": 0.48, "Ir3Si4(s)": -0.24, "Ir4Si5(s)": -0.17, "IrSi(s)": -0.04}}]}, "simulated_window_up_to_400_°C": {"rev-vdW-DF2": "none", "r²SCAN+rVV10": "none", "optB88-vdW": "none", "RPBE": "none", "agreement": "No functional has one.", "rev-vdW-DF2, if every adsorbate crowds every other": "none", "self-limited growth, without the window's other conditions": {"rev-vdW-DF2": "275 to 400 °C", "r²SCAN+rVV10": "375 to 400 °C", "optB88-vdW": "250 to 400 °C", "RPBE": "none"}}}